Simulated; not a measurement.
{"formula": "TiAu4Zn", "space_group": "C2/m", "property": "orbital make-up of the electronic states", "method": {"name": "r²SCAN, with Löwdin's projections of the states", "program": "our DFT code", "known_error": "In our tests on 61 crystals, our DFT code and VASP agreed within 0.05 eV on a centre and 1 point on a share nine times in ten, but another choice of orbitals often changes a share by 10 to 60% of itself, and typically moves a centre by 0.1 eV, or by 0.3 for an early metal's d and 0.7 for a metal's p."}, "notes": ["Our DFT code projects the states on free atoms' orbitals, made orthogonal by Löwdin's method, and our own script averages over energy, so counts and shares are approximate.", "A shell's centre is the mean energy of the middle 80% of its filled states, over all its element's atoms, and its marks are the means around their 10% and 90% points. Its count includes its share of the bonds, so a formally empty shell has one too.", "In our tests against measurement (in arXiv:1505.05245 and arXiv:2007.11150), r²SCAN put the d states of Zn and Cd 1.6 to 3.2 eV too high.", "Energies are from the Fermi level, and states are counted down to −12 eV, or −17 for Ti 3d and Zn 3d. A shell may have gaps between its marks, so its centre is a mean and needn't be a level. Weight in a distant band can pull a mark far out, and the centre too.", "Densities of states are of both spins, and are converged to about 5%, except beside narrow peaks and in dips. Those at the Fermi level are averaged over about 0.1 eV, so beside a steep edge they take in its tail.", "The rest of the states lies in shells that aren't named, such as most elements' outer s, or in no orbital, as between the atoms. Most metals' empty p shells aren't projected on, so their neighbours' counts and shares take in part of that weight.", "These states are calculated without spin–orbit coupling, which would split Au 5d."], "structure": {"cell": {"a": 9.234, "b": 3.455, "c": 6.645, "beta": 109.61}, "sites": [["Ti", "2a", 0, 0, 0], ["Au", "4i", 0.3336, 0, 0.1668], ["Au", "4i", 0.3461, 0, 0.6679], ["Zn", "2c", 0, 0, 0.5]], "relaxed_in": "r²SCAN", "starting_structure": "a calculated one from the Alexandria database"}, "values": {"filled_shells": {"Ti 3d": {"electrons_per_atom": 2.9, "centre_eV": -2.25, "lower_mark_eV": -6.2, "upper_mark_eV": -0.3}, "Au 5d": {"electrons_per_atom": 9.7, "centre_eV": -4.91, "lower_mark_eV": -6.7, "upper_mark_eV": -3.2}, "Zn 3d": {"electrons_per_atom": 10.0, "centre_eV": -7.57, "lower_mark_eV": -7.9, "upper_mark_eV": -6.4}}, "states_at_the_fermi_level_per_eV_per_atom": 0.35, "mean_states_per_eV_per_atom_in_ranges_from_the_fermi_level": {"−1.5 to 0 eV": 0.4, "−0.3 to 0 eV": 0.39, "0 to 0.3 eV": 0.36, "0 to 1.5 eV": 0.71}, "shares_at_the_fermi_level_percent": {"Ti 3d": 50, "Au 5d": 11, "the rest": 39}, "states_at_the_fermi_level_per_eV_per_atom_of_its_element": {"Ti 3d": 1.05, "Au 5d": 0.059, "Zn 3d": 0.005}}, "ground_state": {"method": "r²SCAN", "program": "our DFT code", "energy_above_hull_meV_per_atom": 13, "magnetic_order": "none"}, "notes_on_the_results": {"notes": ["Within 1.5 eV of the Fermi level the density of states, per eV and atom and averaged over about 0.1 eV, is highest (1.14) at +0.90 eV. Within 1.5 eV of the Fermi level it is lowest (0.30) at the lower end of that range."]}, "run_times": {"this_property": ["Our DFT code, r²SCAN single point with density of states (6 atoms, 726 k-points, 4,400-point k-mesh for the density of states): 32 s on 16 vCPUs (AMD EPYC)."]}}